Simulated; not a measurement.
{"formula": "CrFeB", "space_group": "Fmmm", "property": "magnetic ground state among collinear orders", "method": {"name": "r²SCAN", "program": "dft", "known_error": "On metals of V to Ni other than oxides and halides in our tests, it told rightly whether a magnet has a net moment or is an antiferromagnet in 82 of 96, made strong magnets' net moments 14% too large on average, and gave moments to 13 of 22 that have no magnetic order. Its competing phases and elements may have used any of our builds. Put on one zero, their energies agreed within 0.13 meV per atom in nine of ten, but about one magnetic run in fifty ended in another state."}, "notes": ["The moments are spins alone, and a site's is that within a sphere whose radius is about 0.4 of its atom's shortest bond.", "r²SCAN puts the magnetic metals Cr, Fe and Co too low in energy beside many of their compounds, so one that has been made can seem unstable, most of all where that element is among its competing phases.", "Plain r²SCAN's moments in the antiferromagnetic metals that we tested were about right where the measured ones are large, but 1 to 2 μB too high where those are about 2 μB or less. Plain r²SCAN also gives moments, small or large, to many metals that have no magnetic order."], "caution": "Some of these results are doubtful; see the notes after them.", "values": {"magnetic_order": "antiferromagnetic", "kind_of_order_is_decided_in_this_method": false, "net_moment_μB_per_formula_unit": 0.0, "site_moments_μB": {"Cr": [1.24, -1.24, 0.54, -0.54], "Fe": [2.26, -2.26], "B": [0.09, -0.09, 0.0]}, "list_of_orders": [{"order": "the ground state's order (spins opposed in half of the Cr–Cr pairs at 2.40 Å, none of the Fe–Fe pairs at 2.41 Å, all of the Cr–Cr pairs at 2.44 Å and none of the Fe–Fe pairs at 2.49 Å)", "energy_meV_per_magnetic_atom": -1.5}, {"order": "parallel spins (0.3 μB on Cr)", "energy_meV_per_magnetic_atom": 0}, {"order": "spins opposed in all of the Cr–Cr pairs at 2.40 Å, none of the Fe–Fe pairs at 2.41 Å, none of the Cr–Cr pairs at 2.44 Å and none of the Fe–Fe pairs at 2.49 Å (0.5 μB on Cr)", "energy_meV_per_magnetic_atom": 4.1}]}, "structure": {"cell": {"a": 4.192, "b": 7.218, "c": 7.336}, "sites": [["Cr", "8h", 0, 0.1676, 0], ["Fe", "8i", 0, 0, 0.3305], ["B", "8f", 0.25, 0.25, 0.25]], "relaxed_in": "r²SCAN", "starting_structure": "a calculated one from the Open Quantum Materials Database"}, "ground_state": {"method": "r²SCAN", "program": "dft", "energy_above_hull_meV_per_atom": 118}, "notes_on_the_results": {"notes": ["By their coarse meshes of k-points, the list's energies can be several meV off.", "The magnetic order is undecided, since the lowest states are too close to rank with confidence. One of them has a net moment of 2.6 μB per formula unit, and the values are for another. Spins are opposed in 2/3 of the Cr–Cr pairs at 2.41 Å and in none of the Fe–Fe pairs at 2.49 Å.", "This is the lowest state found from 26 collinear starts. The list's distances and energies, per Cr or Fe atom, are from rougher runs with fewer k-points, on the structure relaxed from parallel spins. With the two compared states relaxed and with the full k-points, this state lies 2.1 meV per Cr or Fe atom below parallel spins. The list leaves out further states, from +6.6 up."]}}